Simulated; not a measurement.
{"formula": "KSb2(PO4)(SO4)2", "space_group": "P-1", "property": "surface energy and band edges", "of": {"face": "(0 0 1)", "termination": "O, with S at 1.44 Å, 2 O at 1.92 Å, O at 2.10 Å and K at 3.07 Å beneath it as cut"}, "method": {"name": "r²SCAN on a slab, with HSE06 for the band edges that are marked so", "program": "dft", "known_error": "In our tests on ten faces, ionisation energies were on average 0.4 eV off in HSE06 and 0.8 in r²SCAN, and up to 1.1 and 1.7 too low (MgO), and seven faces' affinities 0.3 and 0.4 eV off on average, and up to 0.9 and 1.2; the surface energy is untested."}, "notes": ["The band edges are the crystal's own, and leave out the face's states in the gap.", "The cut isn't flat, but goes round some atoms.", "The cut breaks 19.5 K–O (2.81 to 3.17 Å) bonds per nm², for the two new faces together.", "The slab is bare and stoichiometric. A learned potential (PET-OMat) chose its cut and starting positions, from which r²SCAN relaxed it, with its middle held. A reconstruction may have been missed.", "The values leave out spin–orbit coupling.", "The remaining notes are on the crystal's structure and ground state.", "The gap in r²SCAN is typically 20 to 30% too narrow, by our tests."], "values": {"surface_energy_J_per_m2": 0.35, "ionisation_energy_eV": 8.6, "electron_affinity_eV": 3.83, "ionisation_energy_hse06_eV": 9.24, "electron_affinity_hse06_eV": 3.61, "gap_at_face_eV": 4.64, "filled_surface_states_above_valence_top_eV": 0.13, "tensile_surface_stress_averaged_over_directions_N_per_m": 0.1, "outer_atoms_move_out_from_slab_middle_A": {"O": -0.03}}, "structure": {"cell": {"a": 5.175, "b": 7.951, "c": 12.629, "alpha": 82.52, "beta": 87.62, "gamma": 86.72}, "sites": [["K", "2i", 0.2266, 0.3402, 0.1492], ["Sb", "2i", 0.2799, 0.2332, 0.4622], ["Sb", "2i", 0.3121, 0.1968, 0.8324], ["P", "2i", 0.2336, 0.5347, 0.6429], ["S", "2i", 0.2027, 0.8882, 0.3399], ["S", "2i", 0.2395, 0.7791, 0.0188], ["O", "2i", -0.0018, 0.6904, 0.0577], ["O", "2i", 0.0137, 0.3478, 0.36], ["O", "2i", 0.0715, 0.1074, 0.6877], ["O", "2i", 0.2102, 0.4263, 0.7529], ["O", "2i", 0.2224, 0.8321, 0.4557], ["O", "2i", 0.243, 0.9445, 0.0569], ["O", "2i", 0.2493, 0.4357, 0.5476], ["O", "2i", 0.2708, 0.7799, 0.9042], ["O", "2i", 0.3135, 0.0559, 0.3112], ["O", "2i", 0.3543, 0.7611, 0.2803], ["O", "2i", 0.4643, 0.667, 0.072], ["O", "2i", 0.475, 0.6385, 0.6444]], "relaxed_in": "r²SCAN", "starting_structure": "a calculated one from the Materials Project", "slab": {"atoms": 72, "thickness_A": 25.0, "surface_cell": {"a": 5.17, "b": 7.95, "gamma": 86.7}}}, "ground_state": {"method": "r²SCAN", "program": "dft", "energy_above_hull_meV_per_atom": 0, "magnetic_order": "none"}, "run_times": {"this_property": ["The learned potential PET-OMat, first guess at the structure, which DFT may not use (36 atoms): 16 s on 4 vCPUs (Intel Xeon).", "The learned potential PET-OMat, screening and relaxations of candidate slabs, 4 runs: from 3.4 min (at most 128 atoms, 1 face) to 17 min (at most 128 atoms, 13 faces) on 16 vCPUs, summing to 33 min.", "r²SCAN relaxation in a fixed cell, 6 runs (cell with vacuum): from 49 s (36 atoms, 12 k-points, 12 steps) to 2.0 min (108 atoms, 8 k-points, 8 steps) on 16 vCPUs (AMD EPYC), summing to 7.6 min.", "r²SCAN single point, 12 runs: from 9 s (36 atoms, 32 k-points) to 58 s (108 atoms, 8 k-points, cell with vacuum) on 16 vCPUs (AMD EPYC), summing to 4.7 min.", "r²SCAN single point with band energies, 4 runs: from 8 s (36 atoms, 18 k-points, bands at 1 k-point) to 98 s (108 atoms, 8 k-points, bands at 22 k-points, cell with vacuum) on 16 vCPUs (AMD EPYC), summing to 4.2 min.", "r²SCAN single point with band energies (36 atoms, 12 k-points, bands at 1 k-point): 14 s on 4 vCPUs (AMD EPYC).", "HSE06 single point with band energies (36 atoms, 12 k-points, bands at 3 k-points): 19 s on 16 vCPUs (AMD EPYC).", "HSE06 single point, 3 runs (cell with vacuum): from 39 s (36 atoms, 6 k-points) to 75 s (72 atoms, 3 k-points) on 16 vCPUs (AMD EPYC), summing to 3.0 min.", "Together these used 14 vCPU-hours.", "These runs were for 3 cuts of its faces together."]}}